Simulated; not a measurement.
{"formula": "As2Se3", "space_group": "P2_1/c", "property": "point defect", "of": {"defect": "interstitial H"}, "method": {"name": "r²SCAN+rVV10 supercell at one k-point, searched from several starting structures in PBEsol, corrected for its size, and set against HSE06's band edges, with the energies of the states that are stable or nearly so from a larger supercell of 120 atoms", "program": "VASP 6.6.1, with our DFT code for the band edges and the permittivity, and pydefect 0.10.1 for the correction", "known_error": "Hydrogen's levels were 0.07 eV from measured ones on average in eight semiconductors; formation energies were 0.5 eV off for Schottky and Frenkel pairs, nearly all in halides, and a like calculation of neutral oxygen vacancies was 0.8 eV off; those tests had no larger supercell."}, "notes": ["Charges from +1 to −1 were calculated, in a supercell of 60 atoms whose images lie 10.0 Å apart. There, at one mean-value k-point, away from Γ, VASP relaxed 37 defect structures with PBEsol, and then, with r²SCAN+rVV10, the best at each charge that the defect held. A relaxation stops, often at its first step in the second functional, once it is predicted to gain under 4 meV more in the first or 8 meV in the second, and that gain is counted. One that runs out of steps may have up to 50 meV left. The size correction (after Kumagai and Oba) uses a static permittivity of 7.4 to 14.9 by axis.", "H₂ is taken as no richer than at 1000 K and 1 bar, and all else is at 0 K.", "Only its likeliest places were calculated, so a lower one may have been missed. Only the nearest neighbours are listed, so longer bonds may be left out.", "The remaining notes are on the crystal's structure and ground state.", "The gap in r²SCAN+rVV10 is typically 20 to 30% too narrow, by our tests."], "caution": "Some of these results are doubtful; see the notes after them.", "structure": {"cell": {"a": 4.327, "b": 10.001, "c": 12.799, "beta": 109.23}, "sites": [["As", "4e", 0.1074, 0.1756, 0.4892], ["As", "4e", 0.374, 0.1972, 0.7646], ["Se", "4e", 0.1291, 0.6195, 0.5972], ["Se", "4e", 0.3164, 0.0914, 0.3468], ["Se", "4e", 0.4409, 0.7022, 0.3782]], "relaxed_in": "r²SCAN+rVV10", "starting_structure": "a measured one from the Crystallography Open Database"}, "values": {"host_band_gap_eV": 2.0, "stable_charges": [1, -1], "transition_levels": [{"charges": "+1/-1", "above_valence_band_eV": 1.07, "below_conduction_band_eV": 0.93}], "formation_energy_with_fermi_level_at_valence_band_top_eV": {"+1": 0.48, "0": 1.81, "-1": 2.61}, "formation_energy_with_fermi_level_in_mid_gap_eV": 1.48, "growth_for_these_energies": {"favours_the_defect": "most", "chemical_potentials_from_elements_at_0_K_eV": {"H": -0.71}, "in_equilibrium_with": ["H₂ gas at 1000 K and 1 bar"]}, "capture_of_a_carrier": {"charge_before": 0, "captures": "electron", "zero_phonon_line_eV": 1.2, "relaxation_energy_eV": 0.38, "mean_phonon_energy_meV": 60, "huang_rhys_factor": null, "classical_barrier_to_nonradiative_capture_eV": 0.45, "emission_peak_if_radiative_eV": 0.82, "emission_width_at_300_K_eV": 0.39}}, "ground_state": {"method": "r²SCAN+rVV10", "program": "our DFT code", "energy_above_hull_meV_per_atom": 0, "magnetic_order": "none"}, "notes_on_the_results": {"notes": ["Aligned by the mean electrostatic potential, HSE06's valence-band top lies 0.24 eV below r²SCAN+rVV10's, and its conduction-band bottom 0.27 eV above r²SCAN+rVV10's, whose gap is 1.49 eV with the supercell's settings. Unless it is said below, a deep level stays put while those edges move, so its depth changes by that edge's shift.", "With r²SCAN+rVV10, VASP also relaxed the states that are stable or nearly so in a larger supercell, of 120 atoms whose images lie 15.7 Å apart, and corrected them likewise. That changed their energies by −0.02 eV at +1, 0.00 eV at 0 and −0.03 eV at −1. The results include those changes, while the structures, the relaxation that follows a capture and any other state's energy are the first cell's. Counting from the valence-band top, the first cell alone gave (+1/−1) at 1.08 eV.", "The level (+1/−1) takes more than one electron at once (negative U), and there the charge 0 lies 0.27 eV higher.", "At a charge of +1, it has 1 Se at 1.52 Å. At a charge of −1, it has 1 As at 1.57 Å, and one Se atom has moved 0.8 Å away from it.", "At a charge of 0 the defect can capture an electron from the conduction-band bottom, which frees 1.20 eV. The atoms then move, by 5.4 amu^½ Å in mass-weighted distance, and give 0.38 eV to phonons, so the emission peaks at 0.82 eV. Of that relaxation, 0.04 eV is the correction for the cell's size, mostly for the ions' polarisation beyond it. The motion and its forces are only those within the cell. By the forces that set off that motion, the phonons' mean energy is 60 meV, and so the Huang–Rhys factor is 6.3. That makes the band 0.36 eV wide at half its height in the cold, and 0.39 eV at 300 K. The two states' parabolas cross 0.45 eV up, which is the classical barrier to capture without light. Any error in HSE06's gap passes into these energies. This capture is at the level (0/−1), 0.80 eV above the valence-band top and 1.20 eV below the conduction-band bottom. That isn't among the levels above, since the state at a charge of 0 misses being stable by 0.27 eV where it comes nearest. In that state, with one unpaired electron and 59% of the atoms' spin on one Se and one As, it has 1 As at 1.53 Å. Stiff modes rule the phonons' mean energy, and far softer ones the atoms' motion, so that Huang–Rhys factor can't be trusted. In our tests in GaN, this method's emission peaks were 0.15 to 0.9 eV too low.", "These further numbers aren't settled. At a charge of 0 the search for a trapped electron found one that is bound by 0.44 eV, but only 11% of it lies on its leading atom. The distortion that traps the electron costs 0.35 eV, so that its light would peak at 1.21 eV."]}, "run_times": {"this_property": ["Our DFT code, r²SCAN single point (20 atoms, 20 k-points): 11 s on 4 vCPUs (AMD EPYC).", "Our DFT code, r²SCAN single point (20 atoms, 84 k-points): 28 s on 16 vCPUs (Intel Xeon).", "Our DFT code, r²SCAN single point with band energies, 4 runs (20 atoms): from 7 s (48 k-points, bands at 4 k-points) to 19 s (20 k-points, bands at 61 k-points) on 16 vCPUs, summing to 57 s.", "Our DFT code, HSE06 single point with band energies (20 atoms, 24 k-points, bands at 6 k-points): 3.5 min on 32 vCPUs (AMD EPYC).", "Our DFT code, r²SCAN DFPT Γ-point phonons, permittivity and Born charges with their ground state (20 atoms, 45 k-points, 140-point k-mesh for the density and further k-points of its own for the field's response): 4.2 min on 16 vCPUs (AMD EPYC).", "pydefect, finite-size charge corrections, 44 runs: 1 to 3 s each on 4 vCPUs, summing to 88 s.", "Its runs, timed or not, include those on the perfect crystal, and any on an element, but not those behind its hull of competing phases."]}}